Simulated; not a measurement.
{"title": "A matched pair for the selective deposition of Mo: MoOF₄, with no inhibitor, on Mo(110) and on AlN", "precursor": "MoOF₄ [tetrafluorooxomolybdenum]", "co-reactant": "H₂ [hydrogen]", "series": ["Selective deposition: each precursor, with no inhibitor, on two surfaces. The first is bare Mo(110), and the second is AlN(0001), with NH₂ on three in four of the top Al atoms and NH₃ on the rest", "Selective deposition: MoOF₄ [tetrafluorooxomolybdenum], with no inhibitor, on two surfaces. The first is bare Mo(110), and the second is each member in turn"], "method": "Plane-wave PAW DFT, on periodic slabs. Learned potentials quenched any glass and proposed the poses and paths, and r²SCAN+rVV10 refined the lowest, so it gives the structures, bond lengths and charges. The other functionals' energies are single points on those structures, with hybrids only where the slab has a gap. A lower pose or path may exist, and only a few sorts of first reaction were searched.", "known_errors": "Such calculations failed our test of whether they predict a measured selectivity. A kinetic rule, which we fixed beforehand, turned their energies into a call of growth on one surface, on the other, or with no selectivity. It was right for 22 of 50 published cases (44%), where always saying “no selectivity” is right for 25. Of the 25 selective cases it got 6 and had 3 backwards, and it called 9 of the other 25 selective. Where all the functionals agreed it was right for 19 of 38. On 24 further cases it got 11, as does that same guess. This tests the slabs, the energies and that rule together, and says nothing of any one energy's accuracy. The simpler comparisons of rates that are given here weren't tested themselves, and neither they nor the methods' agreement should be read as a forecast of whether or where a film grows. Each surface is one small, ideal patch, which is taken to stay as it is. A rate is that of the most reactive site that was found, however scarce, so a face with few such sites can seem as reactive as one with many. Steps, grain boundaries, dirt, later reactions, the precursor's decomposition in the gas and the growth of nuclei are left out, so a ratio of first steps' rates isn't a film's selectivity. This method's transition states missed our check against measurements: r²SCAN+rVV10 put 18 of 19, mostly of small molecules on silicon and metals, lower against the gas than experiments do, and was off by 0.38 eV on average (76% of their mean size, or 3.7 decades in a rate at 250 °C), and rev-vdW-DF2 by 0.30 eV (59%). A second check judged r²SCAN+rVV10's mean errors by pass marks that we fixed beforehand. Its measurements are mostly of small molecules, and its desorptions mostly of weakly bound ones, near 200 K. The 55 free-energy barriers to desorption from metals were 22% off, mostly too high, which passes, but is no better than guessing one value for all (rev-vdW-DF2 was 30% off, mostly too low, and misses). Without Au and Ag r²SCAN+rVV10's error is 32%, which would miss. The 31 on bare oxides and graphite were 18% off, which passes (rev-vdW-DF2 was 29% off, and misses). The 20 prefactors of desorption were 1.5 decades off, mostly too high, which only just passes, but is no better than guessing one value for all. The 16 free-energy barriers to a first reaction on metals were 26% off, mostly too low, which misses (rev-vdW-DF2 was 26% off, mostly too low, and misses). The 14 free-energy barriers to a layer's decomposition on metals were 51% off, mostly too high, which misses, and is no better than guessing one value for all (rev-vdW-DF2 was 50% off, and misses). The worst was four times too high, in a perfect layer that left its fragments no free site, and 3 more layers gave no value. The 10 chances that a precursor reacts at a collision were 4.2 decades off, too high in 8, which misses, and is no better than guessing one value for all (rev-vdW-DF2 was 4.0 decades off, too high in 8, and misses). About half of those references are our estimates from the dose that saturates a face, whereas the calculation is for its best site. The 12 chances that H₂ or CH₄ reacts at a collision with a metal were 1.6 decades off, too high in 12, which passes (rev-vdW-DF2 was 1.0 decades off, too high in 10, and passes). The 43 full layers' densities were 27% off, which misses. On metals the outcome was right for 42 of 43 molecules that react on heating, and 18 of 27 that leave whole, which misses. Another 5 of its slowest cases hadn't ended. No rate was checked for a precursor of Mo, Ru or Hf, on a native oxide, or for any precursor on a layer.", "definitions": "Energies are electronic ones, in eV, with no zero-point term. A binding energy, a top and a reaction energy count from the surface and the molecule apart, and are negative where they lie lower. A reaction's top is its highest saddle, or what stands in for one, and its products may lie higher still. Its barrier is that top above the whole molecule's bound state, as it's given. No barrier was searched between that state and the gas or a path's start, so the desorption barrier is taken as the binding's size. A reaction's values are those of the site where its path was followed, and its product may lie lower at another. A table of the fastest reaction's rates takes each method's own fastest at each temperature. A star marks what is bound to the surface, and ·H a molecule or ligand that has taken up a hydrogen.", "rates": {"about": "Rates are by transition-state theory, from each named method's energies on r²SCAN+rVV10's structures, with a value for each temperature. The spread is the range of the methods' logarithms. rev-vdW-DF2 and optB88-vdW are close kin, so their agreement shows little. Gases are ideal, with their translation, rigid rotation, symmetry number and spin. Calculated vibrations are r²SCAN+rVV10's harmonic ones, of the whole molecule and of the surface's light atoms that it engages. A small imaginary one counts as real, and any under 50 cm⁻¹ is raised to that. Estimated vibrations come from a rule of ours, which turns a gas's rigid motions into soft vibrations and is fitted to calculated ones, so their prefactors are only typical ones. On 919 calculated states, most of them outside that fit, it misses the free energy's thermal part by 12% on average (about 13-fold in a rate at 280 °C), and by far more with bulky ligands, so it's shifted to match a like calculated state where there is one. Where H₂ meets a precursor's fragment, the estimate for a top or an added product is instead the median of the like calculated ones, which misses those by 7% on average. Every site is taken to cover 0.2 nm², to match the calculated one, to ignore its neighbours and to trap each molecule that strikes it while it's empty. Desorption follows from that by detailed balance. “At once” marks a constant over kT/h, about 10¹³ s⁻¹, where this theory fails and no spread is given. A reaction's rate is how fast an unreacted site is converted for good, if that were its only reaction. A product can fall back until its by-product leaves, or until a further step uses it up, which is assumed to take a second. Only the time that a site spends unreacted is counted, so a rate can exceed that step's. An H atom that splits off an arriving molecule on a metal is assumed not to return. The rate includes the wait for a molecule, so it can't exceed the collisions, and methods that all reach that limit may still differ on the barrier. Tunnelling, other conformers and a weakly bound molecule's free gliding are left out, so the spread isn't the whole error. These are single steps on an ideal face, and not rates of growth.", "celsius": [250, 400, 550], "pressures_Pa": {"co-reactant": 100}}, "surfaces": {"Mo(110)": {"is": "bare Mo(110)", "work_function_eV": {"r²SCAN+rVV10": 4.74}}, "AlN": {"is": "AlN(0001), with NH₂ on three in four of the top Al atoms and NH₃ on the rest", "note": "The slab is undoped, so the field of the crystal's spontaneous polarisation isn't screened by carriers. Its lowest empty level lies at its back, which narrows its gap and can take an adsorbate's electron.", "slab's_band_edges_from_the_vacuum_eV": {"r²SCAN+rVV10": {"highest_filled": -5.23, "lowest_empty": -2.35}, "HSE06-D3(BJ)": {"highest_filled": -5.87, "lowest_empty": -2.41}}}}, "precursor_on_the_clean_surfaces": {"Mo(110)": {"cell": "1.12 nm², 64 atoms before the gas, 3×3 k-points and 570 eV", "whole_molecule": "No adsorbed state in which it stays whole is given.", "fastest_reaction_by_r²SCAN+rVV10_at_400_C": {"equation": "MoOF₄ → MoOF₃* + F*", "doubts": ["Some of these results are doubtful; see the notes after them."], "sort": "scission of its Mo–F bond", "bader_charge_of_the_gas's_atoms_at_its_end_e": -2.09, "reaction_energy_eV": {"r²SCAN+rVV10": -4.78, "rev-vdW-DF2": -4.22, "optB88-vdW": -4.32, "spread": "0.56 eV (12%)"}, "vibrations": "calculated", "notes_on_the_results": {"doubts": ["No barrier was found on the path to its product, so its rate is an upper limit.", "Its reaction energy is that of a lower form of the product, to which no way was calculated."]}}, "other_reactions": [{"equation": "MoOF₄ → MoF₄* + O*", "doubts": ["Some of these results are doubtful; see the notes after them."], "r²SCAN+rVV10": {"reaction_energy_eV": -5.01}, "notes_on_the_results": {"doubts": ["Another proposed path, which might be lower, came to nothing in DFT.", "One of its bonds parts where no saddle was located, so its saddle is that of another stage."]}}], "notes_on_the_results": {"doubts": ["No bound state of the whole molecule was found, as the poses that DFT relaxed reacted."]}}, "AlN": {"cell": "1.00 nm², 144 atoms before the gas, 1×1 k-points and 570 eV", "doubts": ["Some of these results are doubtful; see the notes after them."], "whole_molecule": {"held_by": "1 bond between its Mo and the face's N and 4 hydrogen bonds between its F and the face's H", "shortest_distances_Å": {"its Mo to the face's N": 2.0, "its F to the face's H": 1.53}, "its_most_stretched_bond": "Mo–F, by 12%", "bader_charge_of_the_bound_molecule_e": -0.6, "binding_energy_eV": {"r²SCAN+rVV10": -1.13, "rev-vdW-DF2": -0.88, "optB88-vdW": -1.03, "HSE06-D3(BJ)": -1.15, "ωB97M-V": -0.94, "spread": "0.27 eV (24%)"}, "vibrations": "calculated", "desorption": {"log10_prefactor_per_second_at_400_C": 18.4, "log10_rate_constant_per_second": {"rev-vdW-DF2": [10.8, 12.5, "at once"], "optB88-vdW": [9.3, 11.4, 12.6], "HSE06-D3(BJ)": [8.2, 10.5, 11.9], "ωB97M-V": [10.2, 13.2]}}}, "fastest_reaction_by_r²SCAN+rVV10_at_400_C": {"equation": "N–H* + MoOF₄ → N–MoOF₃* + HF", "doubts": ["Some of these results are doubtful; see the notes after them."], "sort": "exchange of its F with the face's N–H", "lengths_at_its_top_Å": {"N–H, parting": 1.09, "Mo–F, parting": 3.26, "Mo–N, forming": 1.89}, "barrier_eV": {"r²SCAN+rVV10": 0.71, "rev-vdW-DF2": 0.62, "optB88-vdW": 0.67, "HSE06-D3(BJ)": 0.61, "ωB97M-V": 0.79, "spread": "0.18 eV (25%)"}, "reaction_energy_with_the_by_product_in_the_gas_eV": {"r²SCAN+rVV10": -0.65, "rev-vdW-DF2": -0.52, "optB88-vdW": -0.63, "HSE06-D3(BJ)": -0.98, "ωB97M-V": -0.78, "spread": "0.46 eV (71%)"}, "the_same_with_the_product_settled_to_a_lower_form_which_the_rates_do_not_use_eV": {"rev-vdW-DF2": -0.7, "optB88-vdW": -0.8, "HSE06-D3(BJ)": -1.17, "ωB97M-V": -0.88}, "desorption_barrier_of_the_by_product_eV": {"r²SCAN+rVV10": 0.74, "rev-vdW-DF2": 0.65, "optB88-vdW": 0.7, "HSE06-D3(BJ)": 0.64, "ωB97M-V": 0.67, "spread": "0.10 eV (14%)"}, "vibrations": "calculated and estimated", "log10_prefactor_per_second_at_400_C": 14.8, "notes_on_the_results": {"doubts": ["Its top has no imaginary vibration among the atoms that were moved, so it's very flat, or needs more of the face to move.", "Its saddle is very loose, or another motion's."]}}, "other_reactions": [{"equation": "N–H* + MoOF₄ → N–MoF₄(OH)*", "doubts": ["Some of these results are doubtful; see the notes after them."], "r²SCAN+rVV10": {"reaction_energy_eV": -1.24}, "notes_on_the_results": {"doubts": ["At 400 °C its product mostly falls back.", "A path with a saddle 0.29 eV lower was passed over, for its poorer product or its other stages.", "Its reaction energy is that of a lower form of the product, to which no way was calculated."]}}], "notes_on_the_results": {"doubts": ["One of the face's protons moved to, or well towards, another atom under the bound molecule. The binding includes that, and no barrier to it was searched for."]}}}, "co_reactant_on_the_clean_surface": {"Mo(110)": {"cell": "1.12 nm², 64 atoms before the gas, 3×3 k-points and 510 eV", "whole_molecule": {"held_by": "2 bonds between its H and the face's Mo", "shortest_distances_Å": {"its H to the face's Mo": 1.88}, "its_most_stretched_bond": "H–H, by 17%", "bader_charge_of_the_bound_molecule_e": -0.17, "binding_energy_eV": {"r²SCAN+rVV10": -0.5, "rev-vdW-DF2": -0.4, "optB88-vdW": -0.35, "spread": "0.15 eV (30%)"}, "vibrations": "calculated", "desorption": {"log10_prefactor_per_second_at_400_C": 14.4, "log10_rate_constant_per_second": {"r²SCAN+rVV10": [10.2, 11.2, 11.7], "rev-vdW-DF2": [11.1, 11.9, 12.3], "optB88-vdW": [11.6, 12.3, 12.6], "spread": [1.1, 0.9]}}}, "fastest_reaction_by_r²SCAN+rVV10_at_400_C": {"equation": "H₂ → H* + H*", "doubts": ["Some of these results are doubtful; see the notes after them."], "sort": "scission of its H–H bond", "lengths_at_its_top_Å": {"H–H, parting": 1.06}, "bader_charge_of_the_gas's_atoms_at_its_end_e": -0.98, "barrier_eV": {"r²SCAN+rVV10": 0.05, "rev-vdW-DF2": 0.07, "optB88-vdW": 0.08, "spread": "0.03 eV"}, "top_eV": {"r²SCAN+rVV10": -0.45, "rev-vdW-DF2": -0.34, "optB88-vdW": -0.27, "spread": "0.18 eV (40%)"}, "reaction_energy_eV": {"r²SCAN+rVV10": -1.62, "rev-vdW-DF2": -1.41, "optB88-vdW": -1.33, "spread": "0.29 eV (18%)"}, "vibrations": "calculated", "log10_prefactor_per_second_at_400_C": 13.0, "notes_on_the_results": {"doubts": ["By r²SCAN+rVV10 at 400 °C its H could return within a second, so its rate holds only if that H is carried off."]}}, "log10_rate_of_the_fastest_reaction_per_site_per_second": {"r²SCAN+rVV10": [6.2, 6.2, 6.1], "rev-vdW-DF2": [6.2, 6.1, 6.0], "optB88-vdW": [6.2, 6.0, 5.9], "spread": [0.0, 0.2, 0.2]}}}, "co_reactant_on_what_the_precursor_leaves_at_250_C": {"AlN": {"cell": "1.00 nm², 148 atoms before the gas, 1×1 k-points and 570 eV", "doubts": ["Some of these results are doubtful; see the notes after them."], "whole_molecule": {"held_by": "no bond or hydrogen bond, going by distances", "shortest_distances_Å": {"its H to the face's F": 2.53}, "bader_charge_of_the_bound_molecule_e": 0.0, "binding_energy_eV": {"r²SCAN+rVV10": -0.09, "rev-vdW-DF2": -0.08, "optB88-vdW": -0.11, "HSE06-D3(BJ)": -0.1, "ωB97M-V": -0.1, "spread": "0.03 eV"}, "vibrations": "calculated", "desorption": {"log10_prefactor_per_second_at_400_C": 12.6, "log10_rate_constant_per_second": {"r²SCAN+rVV10": [12.8, 12.8, 12.7], "rev-vdW-DF2": [12.8, 12.8, 12.7], "optB88-vdW": [12.6, 12.6, 12.6], "HSE06-D3(BJ)": [12.7, 12.7, 12.7], "ωB97M-V": [12.7, 12.7, 12.7], "spread": [0.2, 0.2, 0.1]}}}, "fastest_reaction_by_r²SCAN+rVV10_at_400_C": {"equation": "MoOF₃* + H₂ → MoHOF₂* + HF", "sort": "transfer of its hydrogen to the fragment's F", "lengths_at_its_top_Å": {"H–H, parting": 0.9, "Mo–F, parting": 3.1, "Mo–H, forming": 1.98}, "barrier_eV": {"r²SCAN+rVV10": 1.35, "rev-vdW-DF2": 1.33, "optB88-vdW": 1.38, "HSE06-D3(BJ)": 1.37, "ωB97M-V": 1.53, "spread": "0.20 eV (15%)"}, "top_eV": {"r²SCAN+rVV10": 1.27, "rev-vdW-DF2": 1.24, "optB88-vdW": 1.28, "HSE06-D3(BJ)": 1.27, "ωB97M-V": 1.43, "spread": "0.19 eV (15%)"}, "reaction_energy_with_the_by_product_in_the_gas_eV": {"r²SCAN+rVV10": 1.62, "rev-vdW-DF2": 1.54, "optB88-vdW": 1.61, "HSE06-D3(BJ)": 1.38, "ωB97M-V": 1.47, "spread": "0.24 eV (15%)"}, "desorption_barrier_of_the_by_product_eV": {"r²SCAN+rVV10": 0.5, "rev-vdW-DF2": 0.39, "optB88-vdW": 0.43, "HSE06-D3(BJ)": 0.34, "ωB97M-V": 0.33, "spread": "0.17 eV (34%)"}, "vibrations": "calculated", "log10_prefactor_per_second_at_400_C": 10.1}, "log10_rate_of_the_fastest_reaction_per_site_per_second": {"r²SCAN+rVV10": [-9.8, -6.5, -4.6], "rev-vdW-DF2": [-9.2, -6.2, -4.4], "optB88-vdW": [-9.7, -6.5, -4.6], "HSE06-D3(BJ)": [-9.2, -6.3, -4.5], "ωB97M-V": [-10.7, -7.5, -5.5], "spread": [1.5, 1.3, 1.1]}, "other_reactions": [{"equation": "MoOF₃* + H₂ → MoHF₃(OH)*", "doubts": ["Some of these results are doubtful; see the notes after them."], "r²SCAN+rVV10": {"top_eV": 1.78, "reaction_energy_eV": 0.76}, "notes_on_the_results": {"doubts": ["Its top is a constrained structure, and no saddle.", "At 400 °C its product mostly falls back."]}}], "notes_on_the_results": {"doubts": ["D3's coefficients for Mo switch near these structures, by a step of about 0.10 eV for each such atom, so HSE06-D3(BJ)'s values are less sure."]}}}, "comparison": {"about": "These are calculated steps on ideal slabs, and no forecast of whether or where a film grows, even where the methods agree. A rule that we built on such steps called 22 of 50 published cases of selective deposition rightly (44%), where always saying “no selectivity” gets 25. What follows comes from the same states as the rates above. The precursor's uptake is how often an empty site gains it for at least a second. Where the bound molecule stays that long, every collision is assumed to count, less any that a calculated saddle before that state turns back. Otherwise it's the collisions times the chance of its likeliest reaction that leaves its central atom there. It has a range where a product can fall back or carry that atom off, or where the whole molecule, if it ignored its neighbours, would fill most sites but leaves within a second, as the further step that uses that state up takes a second or no time. Where r²SCAN+rVV10 has a by-product leave within that second, its calculated exit is the further step, and gives no range.", "log10_of_the_precursor's_uptake_on_Mo(110)_over_that_on_AlN": {"rev-vdW-DF2": [3.0, 3.1, 3.2], "optB88-vdW": [2.0, 2.4, 2.5]}, "at_400_C": "By r²SCAN+rVV10, on Mo(110) the precursor is taken up by reacting (MoOF₄ → MoOF₃* + F*), at about 10^4 s⁻¹. On Mo(110) DFT didn't search for a barrier on the way to that path's start, so the rate may be too high. On AlN the precursor is taken up by reacting (N–H* + MoOF₄ → N–MoOF₃* + HF), at about 10^2 s⁻¹. On AlN that reaction may have an easier way than the one that is given, so the rate may be too low. Its calculated uptake is at least tenfold faster on Mo(110) by all 3 methods. It's over 1 s⁻¹ on both by all 3 methods."}, "run_times": {"about": "Measured hours of all the calculations that this pair draws on, most of which other records share. A card is a GPU.", "programs": ["dft", "dft", "PET-MAD-S 1.6.0", "simple-dftd3 1.7"], "r²SCAN+rVV10": {"core_hours": 445.79}, "rev-vdW-DF2": {"core_hours": 28.5}, "optB88-vdW": {"core_hours": 40.78}, "HSE06-D3(BJ)": {"core_hours": 22.98, "card_hours": 0.01}, "ωB97M-V": {"core_hours": 50.3, "card_hours": 0.01}, "searches, and other runs": {"core_hours": 202.42, "card_hours": 0.12}}}